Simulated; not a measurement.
{"formula": "Nb4VS8", "space_group": "P6_3/mmc", "property": "surface energy and work function", "of": {"face": "(1 0 -1 1)", "terminations": ["2 S, with V at 0.23 Å, 2 S at 0.46 Å, 2 S at 1.33 Å and 4 Nb at 1.57 Å beneath it as cut", "2 S, with 4 Nb at 0.23 Å beneath it as cut"]}, "method": {"name": "r²SCAN on a slab", "program": "dft", "known_error": "In our r²SCAN tests on four faces of Fe and Ni, work functions were 0.25 to 1.0 eV too low, and Fe's mean surface energy matched measurement; other magnets' are untested."}, "notes": ["The slab was started in the crystal's magnetic order, and no other was tried at the face.", "The surface stress is rough: in our test on one face of a metal, it went from 0.8 to 1.9 N/m with the mesh and the thickness.", "The moments are sizes, for each element's outermost atoms, however deep those lie. Each is within a sphere whose radius is about 0.4 of its atom's shortest bond, so a change in that bond at the face changes the value by that alone.", "The cut breaks 11.1 Nb–S (2.48 to 2.51 Å), 8.8 Nb–Nb (3.34 to 3.45 Å), 1.1 Nb–V (3.06 Å) and 1.1 V–S (2.44 Å) bonds per nm², for the two new faces together.", "The slab's two sides differ, so its energy and stress are their means, and any pair of numbers is in the order of the terminations.", "The slab is bare and stoichiometric. A learned potential (PET-OMat) chose its cut and starting positions, from which r²SCAN relaxed it, with its middle held. A reconstruction may have been missed, and no other thickness was tried.", "The remaining notes are on the crystal's structure and ground state.", "Without a U, r²SCAN can turn an insulating sulfide or selenide with moments into a metal, as r²SCAN did GaV₄S₈ in our tests, though most such metals had no gap in HSE06 either.", "r²SCAN can give a metal moments that are too large, or that the real one lacks, and can choose the wrong order."], "caution": "The crystal's structure or ground state is in some doubt; see the notes after the results.", "structure": {"cell": {"a": 6.685, "c": 12.232}, "sites": [["Nb", "2b", 0, 0, 0.25], ["Nb", "6h", 0.4947, 0.9894, 0.25], ["V", "2a", 0, 0, 0], ["S", "4f", "1/3", "2/3", 0.1208], ["S", "12k", 0.1661, 0.3322, 0.6224]], "relaxed_in": "r²SCAN", "starting_structure": "a calculated one from the Materials Project", "slab": {"atoms": 52, "thickness_A": 10.5, "surface_cell": {"a": 6.68, "b": 13.94, "gamma": 76.1}}}, "values": {"mean_surface_energy_J_per_m2": 1.27, "work_function_eV": [5.59, 3.97], "mean_tensile_surface_stress_averaged_over_directions_N_per_m": 0.6, "outer_atoms_move_out_from_slab_middle_A": [{"S": -0.06}, {"S": 0.17}], "moment_within_spheres_of_topmost_atoms_μB": [{"V": 1.82}, {"V": 1.96}], "their_moment_within_spheres_in_the_crystal_μB": [{"V": 1.77}, {"V": 1.77}]}, "ground_state": {"method": "r²SCAN", "program": "dft", "energy_above_hull_meV_per_atom": 0, "magnetic_order": "ferromagnetic", "kind_of_order_is_decided_in_this_method": false}, "notes_on_the_results": {"notes": ["Another cut of this face gives 1.09 J/m², as the mean of its two sides.", "The remaining notes are on the crystal's structure and ground state.", "The magnetic order is undecided, since the lowest states are too close to rank with confidence."]}, "run_times": {"this_property": ["The learned potential PET-OMat, first guess at the structure, which DFT may not use (26 atoms): 6 s on 4 vCPUs (AMD EPYC).", "The learned potential PET-OMat, screening and relaxations of candidate slabs, 4 runs: from 66 s (at most 96 atoms, 1 face) to 6.6 min (at most 161 atoms, 9 faces) on 16 vCPUs (AMD EPYC), summing to 11 min.", "r²SCAN relaxation in a fixed cell, 5 runs (spin-polarised, cell with vacuum): from 68 s (26 atoms, 36 k-points, 5 steps) to 12 min (52 atoms, 18 k-points, 18 steps) on 16 vCPUs (AMD EPYC), summing to 22 min.", "r²SCAN single point, 9 runs (spin-polarised): from 76 s (26 atoms, 81 k-points, cell with vacuum) to 4.7 min (52 atoms, 36 k-points, cell with vacuum) on 16 vCPUs (AMD EPYC), summing to 24 min.", "Together these used 15 vCPU-hours.", "These runs were for 5 cuts of its faces together."]}}